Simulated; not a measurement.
{"formula": "PbYGaCl6", "space_group": "P4_2nm", "property": "refractive index and optical absorption", "method": {"name": "r²SCAN with spin–orbit coupling, by independent particles, with the shift that would give HSE06's gap without the coupling, and without excitons, local fields or phonons", "program": "dft", "known_error": "In our tests it missed 15 measured gaps of compounds of Tl, Pb or Bi by 0.4 eV on average, mostly too low, and eight refractive indices were 4% too high."}, "notes": ["Each transition is smeared by 0.1 eV, which limits how well an onset is placed.", "In our tests on five halides of Tl or Pb, HSE06's gap with the coupling was 0.4 to 1.0 eV narrower than the measured one.", "The remaining notes are on the crystal's structure and ground state.", "The gap of a halide in r²SCAN+rVV10 is typically 25 to 35% too narrow, by our tests.", "With spin–orbit coupling a gap in r²SCAN+rVV10 is usually too narrow, so it needn't be nearer the real one than the gap without."], "values": {"refractive_index_at_long_wavelengths": 1.93, "electronic_permittivity": 3.71, "refractive_index_at_589_nm": 2.0, "refractive_index_at_589_nm_by_polarisation": {"across c": 1.99, "along c": 2.03}, "birefringence_at_long_wavelengths": 0.041, "birefringence_at_589_nm": 0.042, "abbe_number": 17, "onset_of_direct_absorption_at_1_per_μm_eV": 3.45, "onset_above_band_gap_eV": 0.08, "onset_of_direct_absorption_at_10_per_μm_eV": 4.47, "direct_absorption_at_589_nm_per_μm": 0, "efficiency_of_an_ideal_solar_cell_0.5_μm_thick_by_direct_absorption_percent": 1.4}, "structure": {"cell": {"a": 6.611, "c": 12.743}, "sites": [["Pb", "2a", 0, 0, 0], ["Y", "2a", 0, 0, 0.3344], ["Ga", "2a", 0, 0, 0.667], ["Cl", "4c", 0.1881, 0.1881, 0.1793], ["Cl", "4c", 0.1927, 0.1927, 0.4866], ["Cl", "4c", 0.2181, 0.2181, 0.8385]], "relaxed_in": "r²SCAN+rVV10", "starting_structure": "a calculated one from the Alexandria database"}, "ground_state": {"method": "r²SCAN+rVV10", "program": "dft", "energy_above_hull_meV_per_atom": 94, "magnetic_order": "none"}, "notes_on_the_results": {"notes": ["Every transition is moved up by 0.50 eV, which without the coupling would make the least direct gap 4.03 eV, as in HSE06. The coupling narrows r²SCAN's least direct gap by 0.58 eV, to 2.95 eV, which the shift makes 3.45 eV. It narrows r²SCAN's band gap by 0.66 eV, and the same change turns the 4.03 eV in HSE06 into 3.37 eV.", "All polarisations reach 1 per μm together, at 3.45 eV.", "Up to 10 eV, the mean ε₂, smoothed by 0.1 eV, has peaks of 0.92 at 3.7 eV, 3.9 at 4.9 eV and 5.1 at 6.8 eV.", "Without the coupling, by the same functional and shift, absorption would reach 1 per μm at 4.10 eV, which is 0.07 eV above its band gap of 4.03 eV; the spread between polarisations would be 0.12 eV; the index at 589 nm would be 1.97; the Abbe number would be 19.7; a film's efficiency would be 0.0%."]}, "run_times": {"this_property": ["r²SCAN single point, 2 runs (18 atoms): 6 s (16 k-points) and 10 s (64 k-points) on 4 vCPUs (AMD EPYC).", "r²SCAN single point with band energies (18 atoms, 16 k-points, bands at 30 k-points): 37 s on 16 vCPUs (Intel Xeon).", "r²SCAN single point with band energies (18 atoms, 16 k-points, bands at 11 k-points): 10 s on 4 vCPUs (AMD EPYC).", "HSE06 single point with band energies (18 atoms, 8 k-points, bands at 6 k-points): 15 s on 16 vCPUs (AMD EPYC).", "r²SCAN+SOC single point with band energies (18 atoms, 16 k-points, with a search for the band edges over many further k-points): 27 s on 16 vCPUs (Intel Xeon).", "r²SCAN+SOC single point with independent-particle optics (18 atoms, 32 k-points, 2,048-point k-mesh for the optics, 374 bands): 27 min on 16 vCPUs (Intel Xeon).", "r²SCAN single point with independent-particle optics (18 atoms, 32 k-points, 2,048-point k-mesh for the optics, 187 bands): 87 s on 16 vCPUs (AMD EPYC).", "r²SCAN single point with independent-particle optics (18 atoms, 36 k-points, 18-point k-mesh for the optics, 187 bands, k·p interpolation between the k-points): 40 s on 4 vCPUs (AMD EPYC).", "Together these used 8.0 vCPU-hours."]}}